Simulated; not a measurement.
{"formula": "CuGaS2", "space_group": "I-42d", "property": "the electronic and static permittivities, Born charges and optical vibrations at Γ", "method": {"name": "the dielectric response, starting from the crystal as relaxed in r²SCAN+D3", "program": "our DFT code", "run_in": "r²SCAN+D3", "as_run": ["Our DFT code calculated the response to a field and the vibrations at Γ by perturbation theory in r²SCAN+D3, for the relaxed crystal. The k-mesh may be coarse for the vibrations. It wasn't refined further, since a small error in their forces would change the static permittivity by under 4%."], "by_quantity": ["birefringence: r²SCAN+D3, of the electrons alone, at long wavelengths; in size", "refractive index: r²SCAN+D3, of the electrons alone, at long wavelengths"], "in_general": "Perturbation theory gives the electronic permittivity and, except in most magnets, the Born charges. Where it can't take the ground state's functional, another stands in. Harmonic vibrations give the ions' part. Against measurements, r²SCAN's electronic permittivity was typically 5% off (HSE06's 2%), at worst 31% high or 66% low, and the top frequency 3%. Across 120 crystals, r²SCAN's static permittivity was typically 4% off below 20, and 21% above. Our DFT code gives the electrons' response and force constants. A repeat uses VASP. Our own scripts take slopes where runs give only forces or Berry phases, impose symmetry and sum rules, find the modes, and apply Gonze and Lee's formulas.", "caveats": ["In our tests r²SCAN's ε∞ was 7% above measurement in GaAs, but 29% in Cu₂O, whose band edge has d states."]}, "caution": "Some of these results are doubtful; see the notes after them.", "structure": {"cell": {"a": 5.291, "c": 10.459}, "sites": [["Cu", "4a", 0, 0, 0], ["Ga", "4b", 0, 0, 0.5], ["S", "8d", 0.2495, 0.25, 0.125]], "relaxed_in": "r²SCAN+D3", "starting_structure": "a measured one from the Crystallography Open Database"}, "values": {"electronic_permittivity": 7.39, "static_permittivity": 9.6, "refractive_index": 2.718, "birefringence": 0.009, "lowest_optical_vibration_at_Γ_in_cm⁻¹": 83, "highest_vibration_at_Γ_without_the_longitudinal_shift_in_cm⁻¹": 369, "highest_vibration_at_Γ_with_the_longitudinal_shift_in_cm⁻¹": 397}, "notes_on_the_results": {"notes": ["Our DFT code calculated the response to a field and the vibrations at Γ by perturbation theory in r²SCAN+D3, for the relaxed crystal. The k-mesh may be coarse for the vibrations. It wasn't refined further, since a small error in their forces would change the static permittivity by under 4%.", "Electronic permittivity ε∞, with the ions held: 7.40 in the plane of a and b and 7.36 along c, with a mean of 7.39. Well below the gap and above the vibrations, the mean gives a refractive index of 2.718, and the birefringence is 0.009, with the lower index for a field along c. In r²SCAN+D3, whose gaps are usually too narrow, the least direct gap is only 1.34 eV, so the index and the figures that follow from it may be too large. In our tests r²SCAN's ε∞ was 7% above measurement in GaAs, but 29% in Cu₂O, whose band edge has d states.", "Born charges in e, as means over directions: Cu +0.61, Ga +2.74, S −1.68 (principal values −2.57, −1.45 and −1.01).", "Static permittivity, with the ions free and the cell held: 9.38 in the plane of a and b and 10.0 along c, with a mean of 9.60. Of the 2.21 that the ions add to the mean, 0.68 comes from the vibration at 335 cm⁻¹ (kinetic energy 68% S and 30% Ga), 0.46 from that at 263 cm⁻¹ (73% S and 17% Cu) and 0.44 from that at 276 cm⁻¹ (78% S and 16% Cu). The lowest vibration that adds 0.1 or more is at 103 cm⁻¹ (50% Cu, 38% Ga and 11% S), and adds 0.10. The polar vibrations' mean frequency, weighted by what each adds and taken over inverse squares, is 260 cm⁻¹.", "Optical vibrations at Γ, without the longitudinal shift, in cm⁻¹: 83* (×2), 103*, 109, 122* (×2), 173* (×2), 202, 263*, 276* (×2), 305, 318, 335* (×2), 358, 362* (×2), 363, 369*. Those marked * are infrared-active. The lowest one's kinetic energy is 74% Cu, 16% S and 10% Ga, and the highest one's 83% S and 17% Ga. With the field that a long polar wave brings, the highest frequency in any direction is 397 cm⁻¹, and that vibration's kinetic energy is 77% S and 23% Ga."], "on_the_method": {"caveats": ["In r²SCAN+D3, whose gaps are usually too narrow, the least direct gap is only 1.34 eV, so the index and the figures that follow from it may be too large."]}}, "run_times": {"this_calculation": ["Our DFT code, r²SCAN+D3 DFPT Γ-point phonons, permittivity and Born charges with their ground state (8 atoms, 147 k-points, 960-point k-mesh for the field's response in a reduced basis): 8.6 min on 16 vCPUs (Intel Xeon)."]}}